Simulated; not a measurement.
{"series": "Loss of X from Si(OH)3X as a radical, in the gas", "what_changes": "the ligand X", "about": "These values are gathered from the members' own records, and the series may have further members that aren't given here. A pair of members is compared in the methods that have both. The methods disagree on it if two put it in opposite orders, each by more than any stated margin, and it's otherwise too close to tell if one is within that margin. Signs are counted likewise. A percentage is null where the mean size is within the margin. Agreement between methods doesn't show that they're right.", "quantities": [{"quantity": "the reaction's enthalpy at 298 K, in kJ/mol", "methods_and_checks": ["Single points, in Gaussian bases, on PBE0-D3(BJ) structures, with shared vibrational and spin–orbit terms. CCSD(T) is in a triple-zeta basis, with MP2's correction to quadruple zeta. A member may never have been made. The check that follows covers only the members that are marked as within it. On 36 measured main-group bond enthalpies (nearly all to H, halogens or alkyls, and none of them to Ga or In), ωB97M-V is off by a mean of 10 kJ/mol (3.1%), and passes the marks that were set beforehand."], "members": [{"member": "SiMe(OH)3 (X = Me)", "note": "It's within the check.", "ωB97M-V": 414.4, "PBE0-D3(BJ)": 391.8, "r²SCAN-D4": 373.8, "ωB97M(2)": 411.8, "CCSD(T)": 405.5}, {"member": "SiF(OH)3 (X = F)", "note": "It's within the check.", "ωB97M-V": 686.0, "PBE0-D3(BJ)": 657.1, "r²SCAN-D4": 665.0, "ωB97M(2)": 680.6, "CCSD(T)": 688.0}, {"member": "SiCl(OH)3 (X = Cl)", "note": "It's within the check.", "ωB97M-V": 503.0, "PBE0-D3(BJ)": 484.0, "r²SCAN-D4": 483.1, "ωB97M(2)": 495.7, "CCSD(T)": 491.7}, {"member": "Si(NMe2)(OH)3 (X = NMe2, dimethylamido)", "ωB97M-V": 431.6, "PBE0-D3(BJ)": 403.4, "r²SCAN-D4": 387.9, "ωB97M(2)": 432.3, "CCSD(T)": 431.5}, {"member": "Si(OH)4 (X = OH, hydroxo)", "ωB97M-V": 577.0, "PBE0-D3(BJ)": 549.4, "r²SCAN-D4": 547.7, "ωB97M(2)": 575.4, "CCSD(T)": 576.9}], "agreement": {"margin": 4.0, "all methods": {"on_each_member's_sign": {"agree": 5, "disagree": 0}, "on_each_pair's_order": {"agree": 10, "disagree": 0}}, "PBE0-D3(BJ) against ωB97M-V": {"on_each_member's_sign": {"agree": 5, "disagree": 0}, "on_each_pair's_order": {"agree": 10, "disagree": 0}, "mean_difference": -25.3, "mean_absolute_difference_as_percent_of_the_mean_size": 4.8, "mean_absolute_difference_in_changes_between_members_as_percent_of_their_mean_size": 3.7}, "r²SCAN-D4 against ωB97M-V": {"on_each_member's_sign": {"agree": 5, "disagree": 0}, "on_each_pair's_order": {"agree": 10, "disagree": 0}, "mean_difference": -30.9, "mean_absolute_difference_as_percent_of_the_mean_size": 5.9, "mean_absolute_difference_in_changes_between_members_as_percent_of_their_mean_size": 9.8}, "ωB97M(2) against ωB97M-V": {"on_each_member's_sign": {"agree": 5, "disagree": 0}, "on_each_pair's_order": {"agree": 10, "disagree": 0}, "mean_difference": -3.24, "mean_absolute_difference_as_percent_of_the_mean_size": 0.7, "mean_absolute_difference_in_changes_between_members_as_percent_of_their_mean_size": 2.9}, "CCSD(T) against ωB97M-V": {"on_each_member's_sign": {"agree": 5, "disagree": 0}, "on_each_pair's_order": {"agree": 10, "disagree": 0}, "mean_difference": -3.68, "mean_absolute_difference_as_percent_of_the_mean_size": 0.9, "mean_absolute_difference_in_changes_between_members_as_percent_of_their_mean_size": 5.1}}}, {"quantity": "the length of the bond that breaks, in Å", "methods_and_checks": ["Relaxed in PBE0-D3(BJ), in the DFT code. On 33 measured gas-phase bond lengths, PBE0-D3(BJ) is off by a mean of 0.009 Å (0.5%), and passes the marks that were set beforehand."], "members": [{"member": "SiMe(OH)3 (X = Me)", "PBE0-D3(BJ)": 1.846}, {"member": "SiF(OH)3 (X = F)", "PBE0-D3(BJ)": 1.584}, {"member": "SiCl(OH)3 (X = Cl)", "PBE0-D3(BJ)": 2.059}, {"member": "Si(NMe2)(OH)3 (X = NMe2, dimethylamido)", "PBE0-D3(BJ)": 1.697}, {"member": "Si(OH)4 (X = OH, hydroxo)", "PBE0-D3(BJ)": 1.631}]}]}